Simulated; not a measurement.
{"formula": "Ti2WZn", "space_group": "Fm-3m", "property": "optical response and colour of a metal", "method": {"name": "r²SCAN", "program": "dft", "known_error": "In our tests on 21 metals, its reflectance near 633 nm missed the measured one by 4 percentage points in the median, but by 19 to 28 in copper, TiN and AuAl₂, and in an earlier test by 38 in VN."}, "notes": ["The spectrum is that of independent particles, without local fields or spin–orbit coupling. The free electrons' damping isn't calculated, but taken as 0.1 eV. The transitions between bands are smeared by 0.1 eV, and their lifetimes, which would smooth peaks and dips, are left out.", "A reflectance is a flat surface's at normal incidence, and the colour is that of its mirror reflection in daylight. They and ε are means over polarisations. The film is free-standing and has that mean ε, and the sunlight is AM1.5G. The sphere is far smaller than the wavelength, and a value for a range is a mean over photon energy. The dip is the lowest clear local minimum from 390 to 750 nm, and its place is only rough.", "The lowest plasmon is taken as the first energy at which ε₁ rises through zero with an ε₂ under 2, or under 5 if that zero is sharp. The strongest peak of energy loss can lie far higher. Over 8 eV ε₁ often grazes zero, so the plasmon can be many eV wide, and another zero could have counted. Its energy hasn't been tested against measurement."], "structure": {"cell": {"a": 6.289}, "sites": [["Ti", "8c", 0.25, 0.25, 0.25], ["W", "4a", 0, 0, 0], ["Zn", "4b", 0.5, 0.5, 0.5]], "relaxed_in": "r²SCAN", "starting_structure": "a calculated one from the Alexandria database"}, "values": {"unscreened_plasma_energy_of_free_electrons_eV": 4.24, "lowest_plasmon_eV": 15.25, "interband_onset_eV": null, "reflectance_percent": {"450 nm": 52, "550 nm": 56, "633 nm": 61, "650 nm": 62}, "permittivity_at_633_nm": {"ε1": -4.4, "ε2": 26}, "dip_in_reflectance": {"wavelength_nm": 460, "reflectance_percent": 52}, "interband_ε2": {"0.5 eV": 39, "0.75 eV": 19, "1 eV": 36, "1.25 eV": 61, "1.5 eV": 45, "2 eV": 24, "3 eV": 18, "5 eV": 9.7}, "plasmonic_quality_−ε1/ε2_at_633_nm": 0.17, "colour_CIELAB": {"L*": 80, "a*": 0, "b*": 3, "C*": 3}, "sunlight_absorbed_by_an_opaque_piece_percent": 39, "daylight_through_a_10_nm_film_percent": 19, "absorption_of_a_small_sphere_in_water_um2_per_um3": {"400 to 700 nm": 12, "700 to 1350 nm": 3.0}, "mean_interband_ε2_from_800_to_2500_nm": 39}, "ground_state": {"method": "r²SCAN", "program": "dft", "energy_above_hull_meV_per_atom": 78, "magnetic_order": "none"}, "notes_on_the_results": {"notes": ["The mean ε₁ first rises through zero at 0.70 eV, but with an ε₂ of 26 that is too damped to count as a plasmon. The lowest zero that is sharp, or has little loss, is the plasmon at 15.25 eV.", "Up to 8 eV, the mean ε₂ of the transitions between bands has local peaks of 61 at 1.3 eV and 6.8 at 6.6 eV. It is already over 1 at 0.3 eV, the lowest energy that is looked at, so no onset is given. A clear window, in which it stays under 1 just above the plasmon, is looked for only where the plasmon lies under 5 eV.", "The absorption of a small sphere of it in water has no strong, clear peak between 0.5 and 5 eV, but rises to 53 μm² per μm³ by 5 eV. The sphere's plasmon needs ε₁ near −3.5 and a small ε₂."]}, "run_times": {"this_property": ["r²SCAN single point with independent-particle optics (4 atoms, 1,024 k-points, 61 bands, k·p interpolation between the k-points): 26 s on 4 vCPUs (Intel Xeon)."]}}